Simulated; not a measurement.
{"formula": "KHgF3", "space_group": "Pm-3m", "property": "dielectric response", "method": {"name": "r²SCAN perturbation theory, at 0 K", "program": "dft", "known_error": "In our tests against measurements, in r²SCAN, electronic permittivities of main-group and closed-shell compounds were typically 4% too high (65 crystals)."}, "notes": ["In our tests on crystals that have gaps under 1.5 eV and no Pb or Bi, the electronic permittivity was up to 40% off.", "The indices and the reflectance, at normal incidence, hold well below the gap and above the vibrations, and the polarisability is by Clausius and Mossotti's relation.", "Tensors have x along a and y in the plane of a and b, and a Born tensor is that of the atom at its site's listed position, with a row for each direction of the field.", "The listed frequencies are harmonic, at Γ and transverse, with each degenerate set given once, and a negative one is imaginary. Stability away from Γ wasn't calculated.", "The values leave out spin–orbit coupling.", "The remaining notes are on the crystal's structure and ground state.", "A real form can lie above another if it is made at high pressure or temperature. DFT can also misrank two forms, as r²SCAN puts rutile above anatase, and hcp Co above bcc.", "With spin–orbit coupling a gap in r²SCAN is usually too narrow, so it needn't be nearer the real one than the gap without."], "structure": {"cell": {"a": 4.518}, "sites": [["K", "1a", 0, 0, 0], ["Hg", "1b", 0.5, 0.5, 0.5], ["F", "3c", 0, 0.5, 0.5]], "relaxed_in": "r²SCAN", "starting_structure": "a calculated one from the Materials Project"}, "values": {"static_permittivity": null, "electronic_permittivity": 2.67, "ionic_permittivity": null, "refractive_index": 1.63, "principal_refractive_indices": [1.633, 1.633, 1.633], "birefringence": 0.0, "reflectance_below_the_gap": 0.058, "electronic_polarisability_Å3_per_formula_unit": 7.86, "static_permittivity_tensor": null, "electronic_permittivity_tensor": [[2.67, 0, 0], [0, 2.67, 0], [0, 0, 2.67]], "born_charges_e": [{"site": "K", "mean": 1.18}, {"site": "Hg", "mean": 2.58}, {"site": "F", "mean": -1.25, "tensor": [[-2.1, 0, 0], [0, -0.83, 0], [0, 0, -0.83]]}], "infrared_active_frequencies_cm-1": [-72, 90, 403], "permittivity_that_each_adds": null, "other_optical_frequencies_cm-1": [-64], "highest_polar_longitudinal_frequency_cm-1": 464}, "ground_state": {"method": "r²SCAN", "program": "dft", "energy_above_hull_meV_per_atom": 57, "magnetic_order": "none"}, "notes_on_the_results": {"notes": ["The static permittivity is too unsure to count as a result. A vibration at Γ is imaginary, at 72i cm⁻¹, so in r²SCAN the crystal would distort, unless zero-point motion or heat holds it. The ions' response holds only at a minimum. Moving the atoms along the vibration at 72i cm⁻¹ would lower the space group to P4mm, R3m or Amm2, or further, depending on how its components are combined. From the electrons and the real vibrations alone, the static permittivity would be 4.38. That leaves out a polar vibration that came out imaginary or at zero, so a real crystal's value may be far higher for a field along that vibration's dipole.", "The lowest optical vibration's kinetic energy is 51% K and 49% F, and the highest one's 94% F.", "The structure's symmetry forbids piezoelectricity.", "The remaining notes are on the crystal's structure and ground state.", "The crystal lies 57 meV per atom above another structure of this formula, one from Alexandria in space group Pmma.", "At its size, the gap in r²SCAN is typically 20 to 40% too narrow, by our tests, and can be under half the real one."]}, "run_times": {"this_property": ["r²SCAN DFPT Γ-point phonons, permittivity and Born charges with their ground state (5 atoms, 5×5×5 k-mesh, further k-points of its own for the field's response): 21 s on 4 vCPUs (Intel Xeon)."]}}